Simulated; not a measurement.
{"formula": "Ag3TaS4", "space_group": "P-43m", "property": "large polarons", "method": {"name": "r²SCAN+rVV10, by Fröhlich's model and Feynman's solution of it, from the band masses, the Born charges and the vibrations at Γ, with the response to a field in r²SCAN", "program": "dft", "known_error": "In our tests on six simple semiconductors and halides, the electrons' coupling lay within 20% of the value that follows from measurements in five (listed by Devreese, arXiv:cond-mat/0004497) and was half of it in CuCl (whose measured phonon we took from memory), and holes, edges of d or f bands and compounds of Pb, Bi or Po weren't tested."}, "notes": ["Spin–orbit coupling is left out. Where an edge is made of the levels of Ta, other than s levels, it can change that carrier's mass severalfold, and the other values change with the mass.", "Masses are in electron masses, at the polar phonons' energy from each band edge, and α is the Fröhlich coupling. The model leaves out short-range forces, which can trap a carrier whatever its α.", "The remaining notes are on the crystal's structure and ground state.", "r²SCAN+rVV10 puts Cu's and Ag's filled d levels too high, so such a compound's gap is typically 0.6 to 1.1 eV too narrow, and can close."], "structure": {"cell": {"a": 6.015}, "sites": [["Ag", "3c", 0, 0.5, 0.5], ["Ta", "1b", 0.5, 0.5, 0.5], ["S", "4e", 0.2762, 0.2762, 0.2762]], "relaxed_in": "r²SCAN+rVV10", "starting_structure": "a calculated one, made by putting other elements into a structure from the Materials Project or the Crystallography Open Database and relaxing it with the learned potential PET-OMat"}, "values": {"electron_frohlich_coupling": 0.221, "electron_polaron_binding_meV": 8.7, "electron_polaron_mass_m_e": 0.57, "hole_frohlich_coupling": 0.277, "hole_polaron_binding_meV": 11, "hole_polaron_mass_m_e": 0.85, "mean_longitudinal_polar_phonon_meV": 39}, "ground_state": {"method": "r²SCAN+rVV10", "program": "dft", "energy_above_hull_meV_per_atom": 34, "magnetic_order": "none"}, "notes_on_the_results": {"notes": ["ε∞ is 4.56 and ε₀ is 4.91, and 1/ε∞ − 1/ε₀, as a mean over directions, is 0.0157. The longitudinal polar modes that screen most lie between 32 and 48 meV.", "Electrons, at Γ: the conductivity mass is 0.55, and α uses ⟨√m⟩² = 0.55. Summed over the polar modes, α is 0.22, and with a mean phonon of 39 meV the length √(ħ/2mω) is 13.2 Å. The polaron is bound by 8.7 meV, and its mass is 0.57.", "Holes, at R: the conductivity mass is 0.81, and α uses ⟨√m⟩² = 0.87, over 3 bands. Summed over the polar modes, α is 0.28, and with a mean phonon of 39 meV the length √(ħ/2mω) is 10.5 Å. The polaron is bound by 10.9 meV, and its mass is 0.85. By direction and band, the masses run from about 0.55 to 3.0 or more, so one mass stands for them only roughly."]}, "run_times": {"this_property": ["r²SCAN+rVV10 finite-difference Γ-point phonons with their ground state (8 atoms, 5×5×5 k-mesh): 33 s on 16 vCPUs (AMD EPYC).", "r²SCAN DFPT permittivity and Born charges with their ground state (8 atoms, 5×5×5 k-mesh, further k-points of its own for the field's response): 20 s on 4 vCPUs (AMD EPYC).", "r²SCAN+rVV10 single point with band energies, 3 runs (8 atoms, 54 k-points): from 11 s (bands at 4 k-points) to 17 s (bands at 49 k-points) on 4 vCPUs (AMD EPYC), summing to 45 s.", "Together these used 13 vCPU-minutes."]}}